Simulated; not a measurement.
{"molecule": "RuO2H", "what": "How hydridodioxoruthenium ionises, takes up an electron and breaks into ions, in the gas", "formula": "HO2Ru", "about": "Each species is calculated as one molecule in vacuum, in its lowest form found. Molecules are chosen to fill series, and some have never been made.", "series": ["The ions of MO2H, in the gas", "The ions of RuO2X, in the gas", "The ions of RuOₙH, in the gas", "The ions of RuO2Hₙ, in the gas", "Ions by the loss of O from MO2H, in the gas", "Ions by the loss of O from RuO2X, in the gas", "Ions by the loss of O from RuO2Hₙ, in the gas", "Ions by the loss of H from MO2H, in the gas", "Ions by the loss of X from RuO2X, in the gas", "Ions by the loss of H from RuOₙH, in the gas"], "method": {"program": "PySCF 2.15.1, with density fitting. Our own code converges most of its orbitals, by direct minimisation, moves the atoms, and does some of its sums in a faster order.", "structures": "Relaxed in ωB97X-D3(BJ) and def2-TZVP (def2-SVP on C and H past 12 atoms), with core potentials beyond Kr, and with diffuse s and p functions for an anion. Differences of its forces gave the harmonic vibrations. Hirshfeld's charges and spins rest on spherical, spin-restricted Hartree–Fock atoms in their ground configurations, with fractional fillings.", "search": "A neutral's shapes, conformers and spins were searched with the learned potential OrbMol-v2, and then with DFT. Each ion was relaxed in its likely spins, first in def2-SVP, from the neutral's structure, from forms that the potential proposed and, with up to 8 atoms, from stretched and bent ones. It's the lowest form that any start reached, even if its bonds changed. Other isomers weren't searched for, and may lie lower.", "energies": "Differences of single points on those structures, with all electrons and scalar relativity (X2C), in x2c-TZVPPall with diffuse s, p and d functions (on H, x2c-TZVPall with a diffuse s). Each electronic state is the lowest found in ωB97X-D3(BJ), and the other methods start from it. Open shells are unrestricted, and so is a singlet where that was found to lower it. The main method is ωB97M-V, whose VV10 term is added after convergence, and B2GP-PLYP is a double hybrid. Each species has the spin that is lowest in ωB97M-V, unless all three other functionals put another lower. PBE0, and r²SCAN more so, tend to spread a hole or an extra electron too widely, which makes such ions too stable. An anion counts only if it holds its electron, in ωB97M-V and at its own structure, since the energy of one that doesn't depends on the basis.", "CCSD(T)": "On BHandHLYP's determinant of the same state, in x2c-QZVPPall with diffuse s to f functions (on H, x2c-TZVPPall with diffuse s and p). The empty orbitals are cut to the natural ones with fillings over about 10⁻⁴, and MP2 adds the rest. The valence is correlated, with the outer core of groups 1 to 12 and the filled d shell of groups 13 and 14. It isn't extrapolated to a complete basis.", "shared_terms": "Every method's value includes the same spin–orbit shift, from two-component X2C with Boettger's screening, in a split-valence basis, with 30% exact and 70% non-collinear Slater exchange, whose spin part is scaled where a transition metal's spin would otherwise change. In tests that scaling itself lowered a state by up to 0.14 eV (2% of an ionisation energy), and which states had it isn't recorded. The shift can also miss much of a degenerate level's lowering, which matters most in small radicals of heavy metals. Adiabatic values and thresholds are for 0 K, with the same unscaled zero-point energies. Vertical ones have none. An affinity is positive where the anion lies below the neutral.", "neutrals_whose_search_was_refined_in_PBE0-D3(BJ)_in_dft": ["RuO2"]}, "checks_against_measurements": ["On 24 measured vertical ionisation energies of transition metals' compounds (d⁰ and d¹⁰ halides and oxides, metallocenes and two carbonyls), ωB97M-V is off by a mean of 0.22 eV (2.3%), which passes the limit of 5% that was set beforehand, as do its trends. It had no case like this one, so this counts as unchecked.", "On 23 measured adiabatic ionisation energies of transition metals' compounds (small oxides, carbonyls, Cp compounds and three monofluorides), ωB97M-V is off by a mean of 0.22 eV (2.9%), which passes the limit of 5% that was set beforehand, as do its trends. It had no case like this one, so this counts as unchecked.", "On 36 measured adiabatic electron affinities of transition metals' compounds (mostly oxides and carbonyls, with only two halides), ωB97M-V is off by a mean of 0.20 eV (9.8%), which passes the limit of 12% that was set beforehand, as do its trends. It had no case like this one, so this counts as unchecked.", "On 14 measured vertical detachment energies (two thirds of them of metal halides' closed-shell anions), ωB97M-V is off by a mean of 0.13 eV (2.7%), but that is too few to judge. It gave no value for 1 more. Its mean signed error is -2.0%, and its largest is 0.22 eV. Its differences between related molecules are 17% off, and 5 of the 5 that are clearly not zero have the right sign. The other methods' mean errors are PBE0-D3(BJ) 11.1% on 14, r²SCAN-D4 15.0% on 14, B2GP-PLYP-D3(BJ) 5.4% on 14, CCSD(T) 1.2% on 14.", "On 16 measured thresholds of dissociative ionisation (of halomethanes, three hydrides and three carbonyls), ωB97M-V is off by a mean of 0.25 eV (2.1%), which passes the limit of 3% that was set beforehand, as do its trends. It had no case like this one, so this counts as unchecked.", "Vertical affinities and the other thresholds have no check of their own."], "check_of_the_search": "120 of these molecules, of up to 25 atoms, were drawn at random and calculated again from other starts, with twice the search. Of 63 main-group ones, 59 kept their ionisation energies and adiabatic affinity within 0.05 eV (about 0.5% of an ionisation energy), and in 1 a value changed by over 0.2 eV or only one search found the ion. Of 57 with a transition metal, 54 kept their ionisation energies and adiabatic affinity within 0.05 eV (about 0.5% of an ionisation energy), and in none a value changed by over 0.2 eV or only one search found the ion.", "check_in_a_second_code": "Psi4 1.11 repeated ωB97M-V's single points for 56 small molecules drawn at random, from its own first guess and with no search for the electronic state. Of 99 adiabatic ionisation energies and affinities, 88 agree within 0.02 eV (about 0.2% of an ionisation energy, or 1% of an affinity), and 9 differ by over 0.1 eV. In 8 of those Psi4's total energies are the higher, as they would be if it stopped in a higher state. The median difference is 0.3 meV. ", "doubts": ["Some of these results are doubtful; see the notes after them."], "ionisation": {"vertical_ionisation_energy": {"eV": {"ωB97M-V": 10.69, "PBE0-D3(BJ)": 10.64, "r²SCAN-D4": 10.44, "B2GP-PLYP-D3(BJ)": 10.24, "CCSD(T)": 10.6}, "agreement": "They agree on its sign, and span 0.45 eV (4% of ωB97M-V's).", "of_which_eV": {"spin–orbit": -0.02}}, "the_orbital_that_is_emptied_in_ωB97M-V": {"percent_on": {"Ru 4d": 48, "O 2p": 24, "Ru 5s": 15, "H 1s": 9}, "rms_radius_Å": 1.4, "without_that_electron_it_is_a": "singlet"}, "notes": ["RuO2H⁺ has 1 stretched or broken Ru–H bond (2.50 Å) and 1 new O–H contact at a bonding distance (0.97 Å).", "A spectrum is unlikely to show the adiabatic value, since that form is so unlike the neutral, and a barrier may lie between them.", "In the search's def2-SVP, the lowest form with the neutral's bonds is a singlet 1.6 eV higher, which may not be a minimum."]}, "attachment": {"vertical_electron_affinity": {"eV": {"ωB97M-V": 2.7, "PBE0-D3(BJ)": 2.51, "r²SCAN-D4": 2.34, "B2GP-PLYP-D3(BJ)": 2.38, "CCSD(T)": 2.55}, "agreement": "They agree on its sign, and span 0.36 eV (13% of ωB97M-V's).", "of_which_eV": {"spin–orbit": -0.01}}, "adiabatic_electron_affinity": {"eV": {"ωB97M-V": 2.98, "PBE0-D3(BJ)": 2.79, "r²SCAN-D4": 2.66, "B2GP-PLYP-D3(BJ)": 2.72, "CCSD(T)": 2.89}, "agreement": "They agree on its sign, and span 0.32 eV (11% of ωB97M-V's).", "of_which_eV": {"zero-point": 0.02, "spin–orbit": 0.0}}, "anion's_vertical_detachment_energy": {"eV": {"ωB97M-V": 3.03, "PBE0-D3(BJ)": 2.82, "r²SCAN-D4": 2.65, "B2GP-PLYP-D3(BJ)": 2.66, "CCSD(T)": 2.84}, "agreement": "They agree on its sign, and span 0.38 eV (13% of ωB97M-V's).", "of_which_eV": {"spin–orbit": -0.01}}, "the_ion's_relaxation_from_the_neutral's_structure_in_ωB97M-V_eV": -0.26, "the_extra_electron's_orbital_in_the_relaxed_anion_in_ωB97M-V": {"percent_on": {"Ru 4d": 63, "Ru 5s": 20, "O 2p": 11, "H 1s": 5}, "rms_radius_Å": 1.4, "without_that_electron_it_is_a": "doublet"}}, "breaking": {"a_threshold_is": "The least energy that an electron has to bring, for two parts at rest in their lowest forms. An ion can appear later than that, since no barrier or rate of breaking is calculated, and attachment happens only at the molecule's resonances, which aren't calculated either. A negative threshold means that the step gives out energy. To break a bond into neutrals or an ion pair, an electron usually has to excite the molecule first, which can take several eV more than the energy given. Only the breaks that are listed were calculated, and another, such as one within a ligand or the loss of H2 or HX, may need less.", "breaks": [{"parts": [{"species": "Ru(O)H", "name": "hydridooxoruthenium", "spins": {"Ru(O)H": "quartet", "Ru(O)H⁺": "triplet", "Ru(O)H⁻": "triplet"}, "in_ωB97M-V_eV": {"adiabatic ionisation energy": 9.02, "adiabatic electron affinity": 1.38}}, {"species": "O", "name": "oxygen atom", "spins": {"O": "triplet", "O⁺": "quartet", "O⁻": "doublet"}, "in_ωB97M-V_eV": {"adiabatic ionisation energy": 13.79, "adiabatic electron affinity": 1.47}}], "thresholds": [{"bond dissociation energy at 0 K": "RuO2H → Ru(O)H + O", "eV": {"ωB97M-V": 4.87, "PBE0-D3(BJ)": 4.89, "r²SCAN-D4": 5.41, "B2GP-PLYP-D3(BJ)": 5.53, "CCSD(T)": 5.41}, "agreement": "They agree on its sign, and span 0.66 eV (14% of ωB97M-V's).", "of_which_eV": {"zero-point": -0.12, "spin–orbit": 0.0}}, {"dissociative ionisation": "e⁻ + RuO2H → Ru(O)H⁺ + O + 2 e⁻", "eV": {"ωB97M-V": 13.9, "PBE0-D3(BJ)": 14.07, "r²SCAN-D4": 14.66, "B2GP-PLYP-D3(BJ)": 14.54, "CCSD(T)": 14.44}, "of_which_eV": {"zero-point": -0.1, "spin–orbit": -0.04}}, {"dissociative ionisation": "e⁻ + RuO2H → Ru(O)H + O⁺ + 2 e⁻", "eV": {"ωB97M-V": 18.66, "PBE0-D3(BJ)": 18.72, "r²SCAN-D4": 19.09, "B2GP-PLYP-D3(BJ)": 19.18, "CCSD(T)": 18.91}, "of_which_eV": {"zero-point": -0.12, "spin–orbit": 0.0}}, {"dissociative attachment": "e⁻ + RuO2H → Ru(O)H⁻ + O", "eV": {"ωB97M-V": 3.5, "PBE0-D3(BJ)": 3.62, "r²SCAN-D4": 4.08, "B2GP-PLYP-D3(BJ)": 4.36, "CCSD(T)": 3.97}, "agreement": "They agree on its sign, and span 0.86 eV (25% of ωB97M-V's).", "of_which_eV": {"zero-point": -0.14, "spin–orbit": -0.01}, "dissociation_energy_of_RuO2H⁻_into_these_in_ωB97M-V_eV": 6.48}, {"dissociative attachment": "e⁻ + RuO2H → Ru(O)H + O⁻", "eV": {"ωB97M-V": 3.4, "PBE0-D3(BJ)": 3.53, "r²SCAN-D4": 3.92, "B2GP-PLYP-D3(BJ)": 4.16, "CCSD(T)": 4.02}, "agreement": "They agree on its sign, and span 0.76 eV (22% of ωB97M-V's).", "of_which_eV": {"zero-point": -0.12, "spin–orbit": 0.0}, "dissociation_energy_of_RuO2H⁻_into_these_in_ωB97M-V_eV": 6.39}, {"ion pair": "e⁻ + RuO2H → Ru(O)H⁺ + O⁻ + e⁻", "eV": {"ωB97M-V": 12.43, "PBE0-D3(BJ)": 12.7, "r²SCAN-D4": 13.17, "B2GP-PLYP-D3(BJ)": 13.16, "CCSD(T)": 13.04}, "agreement": "They agree on its sign, and span 0.74 eV (6% of ωB97M-V's).", "of_which_eV": {"zero-point": -0.1, "spin–orbit": -0.04}}]}, {"parts": [{"species": "RuO2", "name": "ruthenium dioxide", "spins": {"RuO2": "singlet", "RuO2⁺": "doublet", "RuO2⁻": "doublet"}, "in_ωB97M-V_eV": {"adiabatic ionisation energy": 10.07, "adiabatic electron affinity": 2.26}}, {"species": "H", "name": "hydrogen atom", "spins": {"H": "doublet", "H⁺": "singlet", "H⁻": "singlet"}, "in_ωB97M-V_eV": {"adiabatic ionisation energy": 13.45, "adiabatic electron affinity": 0.76}}], "thresholds": [{"bond dissociation energy at 0 K": "RuO2H → RuO2 + H", "eV": {"ωB97M-V": 2.44, "PBE0-D3(BJ)": 2.61, "r²SCAN-D4": 3.06, "B2GP-PLYP-D3(BJ)": 2.64, "CCSD(T)": 2.66}, "agreement": "They agree on its sign, and span 0.62 eV (25% of ωB97M-V's).", "of_which_eV": {"zero-point": -0.2, "spin–orbit": 0.01}}, {"dissociative ionisation": "e⁻ + RuO2H → RuO2⁺ + H + 2 e⁻", "eV": {"ωB97M-V": 12.51, "PBE0-D3(BJ)": 12.51, "r²SCAN-D4": 12.61, "B2GP-PLYP-D3(BJ)": 12.73, "CCSD(T)": 12.5}, "of_which_eV": {"zero-point": -0.19, "spin–orbit": -0.06}}, {"dissociative ionisation": "e⁻ + RuO2H → RuO2 + H⁺ + 2 e⁻", "eV": {"ωB97M-V": 15.89, "PBE0-D3(BJ)": 16.25, "r²SCAN-D4": 16.66, "B2GP-PLYP-D3(BJ)": 16.22, "CCSD(T)": 16.26}, "of_which_eV": {"zero-point": -0.2, "spin–orbit": 0.01}}, {"dissociative attachment": "e⁻ + RuO2H → RuO2⁻ + H", "eV": {"ωB97M-V": 0.17, "PBE0-D3(BJ)": 0.33, "r²SCAN-D4": 0.68, "B2GP-PLYP-D3(BJ)": 0.52, "CCSD(T)": 0.39}, "agreement": "They agree on its sign, and span 0.51 eV (300% of ωB97M-V's).", "of_which_eV": {"zero-point": -0.22, "spin–orbit": 0.01}, "dissociation_energy_of_RuO2H⁻_into_these_in_ωB97M-V_eV": 3.15}, {"dissociative attachment": "e⁻ + RuO2H → RuO2 + H⁻", "eV": {"ωB97M-V": 1.67, "PBE0-D3(BJ)": 2.03, "r²SCAN-D4": 2.38, "B2GP-PLYP-D3(BJ)": 2.13, "CCSD(T)": 1.94}, "agreement": "They agree on its sign, and span 0.71 eV (43% of ωB97M-V's).", "of_which_eV": {"zero-point": -0.2, "spin–orbit": 0.01}, "dissociation_energy_of_RuO2H⁻_into_these_in_ωB97M-V_eV": 4.65}, {"ion pair": "e⁻ + RuO2H → RuO2⁺ + H⁻ + e⁻", "eV": {"ωB97M-V": 11.75, "PBE0-D3(BJ)": 11.92, "r²SCAN-D4": 11.93, "B2GP-PLYP-D3(BJ)": 12.22, "CCSD(T)": 11.77}, "agreement": "They agree on its sign, and span 0.47 eV (4% of ωB97M-V's).", "of_which_eV": {"zero-point": -0.19, "spin–orbit": -0.06}}]}], "notes": ["In ωB97M-V the lowest dissociative ionisation here is e⁻ + RuO2H → RuO2⁺ + H + 2 e⁻, at 12.51 eV. It's the lowest in the other methods too.", "In ωB97M-V the lowest dissociative attachment here is e⁻ + RuO2H → RuO2⁻ + H, at 0.17 eV. It's the lowest in the other methods too."]}, "structures": [{"species": "RuO2H", "spin": "doublet", "⟨S²⟩_in_ωB97M-V": 0.75, "spins_relaxed": ["doublet", "quartet"], "starts_relaxed": {"by the learned potential": 22, "by DFT": 10}, "in_ωB97X-D3(BJ)": {"parts": [{"part": "Ru", "count": 1, "Hirshfeld_charge_e": 0.67, "Hirshfeld_spin": 0.86}, {"part": "O", "count": 2, "distances_Å": {"Ru–O": 1.65}, "Hirshfeld_charge_e": -0.31, "Hirshfeld_spin": 0.06}, {"part": "H", "count": 1, "distances_Å": {"Ru–H": 1.589}, "Hirshfeld_charge_e": -0.06, "Hirshfeld_spin": 0.03}], "angles_degrees": {"H–Ru–O": [106], "O–Ru–O": [139]}, "zero_point_energy_eV": 0.344, "harmonic_wavenumbers_cm⁻¹": "254 304 720 1040 1072 2152", "atoms_Å": "Ru 0.000 0.000 0.000; O 0.054 0.920 -1.369; O -0.827 -0.057 1.427; H 1.510 -0.346 0.354"}}, {"species": "RuO2H⁺", "spin": "triplet", "⟨S²⟩_in_ωB97M-V": 2.01, "spins_relaxed": ["singlet", "triplet"], "starts_relaxed": {"by the learned potential": 24, "by DFT": 16}, "in_ωB97X-D3(BJ)": {"parts": [{"part": "Ru", "count": 1, "Hirshfeld_charge_e": 1.13, "Hirshfeld_spin": 1.5}, {"part": "O", "count": 1, "distances_Å": {"Ru–O": 1.802}, "Hirshfeld_charge_e": -0.25, "Hirshfeld_spin": 0.08}, {"part": "O", "count": 1, "distances_Å": {"Ru–O": 1.62}, "Hirshfeld_charge_e": -0.12, "Hirshfeld_spin": 0.41}, {"part": "H", "count": 1, "distances_Å": {"Ru–H": 2.499}, "Hirshfeld_charge_e": 0.24, "Hirshfeld_spin": 0.01}], "angles_degrees": {"H–Ru–O": [18, 118], "O–Ru–O": [127]}, "zero_point_energy_eV": 0.433, "harmonic_wavenumbers_cm⁻¹": "160 417 762 800 1091 3751", "atoms_Å": "Ru 0.000 0.000 0.000; O 1.388 0.801 -0.824; O -0.396 0.119 1.566; H 2.328 0.600 -0.683"}}, {"species": "RuO2H⁻", "spin": "singlet", "spins_relaxed": ["singlet", "triplet", "quintet"], "starts_relaxed": {"by the learned potential": 28, "by DFT": 16}, "in_ωB97X-D3(BJ)": {"parts": [{"part": "Ru", "count": 1, "Hirshfeld_charge_e": 0.14}, {"part": "O", "count": 2, "distances_Å": {"Ru–O": 1.677}, "Hirshfeld_charge_e": -0.48}, {"part": "H", "count": 1, "distances_Å": {"Ru–H": 1.625}, "Hirshfeld_charge_e": -0.17}], "angles_degrees": {"H–Ru–O": [109], "O–Ru–O": [142]}, "zero_point_energy_eV": 0.326, "harmonic_wavenumbers_cm⁻¹": "289 345 704 955 1010 1959", "atoms_Å": "Ru 0.000 0.000 0.000; O 1.448 -0.777 -0.339; O -0.953 0.502 1.286; H -0.729 0.404 -1.395"}}], "notes_on_the_results": {"doubts": ["ωB97M-V is 0.62 eV from CCSD(T) for e⁻ + RuO2H → Ru(O)H⁺ + O⁻ + e⁻ (and over 0.35 eV for the adiabatic ionisation energy and 5 more thresholds), so the main value is unsure.", "CCSD(T) is unsure, since its triples move it by 1.05 eV for e⁻ + RuO2H → Ru(O)H + O⁺ + 2 e⁻ (and over 0.6 eV for 5 more thresholds).", "The singlet of Ru(O)H⁺ lies too close to its triplet to be sure of its spin.", "The quintet of Ru(O)H⁻ lies too close to its triplet to be sure of its spin.", "In the reference determinant of B2GP-PLYP-D3(BJ), Ru(O)H⁻ is a mixture of spins (⟨S²⟩ is 2.27, against 2.00 for a pure triplet), which makes B2GP-PLYP-D3(BJ) less sure.", "In the reference determinant of CCSD(T), RuO2H⁺ at the neutral's structure is a mixture of spins (⟨S²⟩ is 0.76, against 0.00 for a pure singlet), which makes CCSD(T) less sure."]}, "run_times": ["search over shapes, conformers and spins, with the learned potential OrbMol-v2, 2 runs (3 to 4 atoms): 9 to 16 s each on 4 vCPUs (AMD EPYC).", "ωB97X-D3(BJ) relaxations of a neutral species, with its vibrations, and its single points in four functionals and with spin–orbit coupling, and its ions at that structure, its Hartree–Fock orbitals and its dipole in small fields, in PySCF, 5 runs (1 to 4 atoms): 6 to 442 s each on 4 vCPUs (AMD EPYC, Intel Xeon).", "CCSD(T) in a quadruple-zeta basis, in PySCF, 15 runs (3 to 4 atoms): 50 to 415 s each on 8 vCPUs (AMD EPYC, Intel Xeon).", "search over the ions' shapes, conformers and spins, with the learned potential OrbMol-v2, 3 runs (3 to 4 atoms): 16 to 30 s each on 4 vCPUs (AMD EPYC).", "ωB97X-D3(BJ) relaxations of a cation, with its vibrations, and its single points in four functionals and with spin–orbit coupling, in PySCF, 5 runs (1 to 4 atoms): 4 to 457 s each on 4 vCPUs (AMD EPYC).", "ωB97X-D3(BJ) relaxations of an anion, with its vibrations, and its single points in four functionals and with spin–orbit coupling, in PySCF, 5 runs (1 to 4 atoms): 4 to 568 s each on 4 vCPUs (AMD EPYC, Intel Xeon).", "CCSD(T) in a quadruple-zeta basis, in PySCF, 6 runs (1 atoms): 4 to 10 s each on 4 vCPUs (AMD EPYC)."]}